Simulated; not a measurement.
{"formula": "CrCuAu6", "space_group": "P4/mmm", "property": "relaxed structure and formation energy", "method": {"name": "r²SCAN", "program": "our DFT code", "known_error": "On magnetic metals in our tests, it missed measured formation enthalpies by 0.08 eV per atom and volumes by 2% on average. Its competing phases and elements may have used any of our builds. Put on one zero, their energies agreed within 0.13 meV per atom in nine of ten, but about one magnetic run in fifty ended in another state."}, "notes": ["A learned potential took the relaxation's first steps, and DFT finished it. No distortion of lower symmetry was looked for, except any that an order of spins or orbitals brings, so the crystal may be unstable against one.", "The values with spin–orbit coupling rest on a further run, with no atom moved and the spins started along c. All the others leave it out. In our tests on six compounds, our DFT code and VASP differed by 0.01 eV per atom on average in the coupling's effect on the formation energy.", "The hull is built from a list of measured and predicted phases of these elements, in the same method. Most of those were relaxed by a learned potential and then loosely by DFT, which in a few left the potential's cell as it was.", "In our tests the cohesive energies of 22 transition metals missed by 0.4 eV per atom on average, and a compound carries its elements' errors in proportion.", "The states at the Fermi level are averaged over about 0.1 eV.", "A label such as Au1 counts that element's sites, in the structure's order.", "The formation energy is relative to antiferromagnetic bcc Cr, fcc Cu and fcc Au.", "Our list of phases has no other structure of this formula, so none was compared.", "r²SCAN puts the magnetic metals Cr, Fe and Co too low in energy beside many of their compounds, so one that has been made can seem unstable, most of all where that element is among its competing phases. In our tests, the formation energies of CoSb, Co₂P, Zr₂Co, HfCo₂, FeGe, FeSi and Cr₃Si lay about 0.1 to 0.2 eV per atom above measured ones, but those of Pt's alloys with Cr or Fe (CrPt₃, FePt, FePt₃ and Fe₃Pt) lay about as far below.", "r²SCAN can give a metal moments that are too large, or that the real one lacks, and can choose the wrong order."], "values": {"formation_energy_eV_per_atom": -0.039, "energy_above_hull_meV_per_atom": 29, "cohesive_energy_eV_per_atom": 3.53, "band_gap_eV": 0.0, "states_at_fermi_level_per_eV_per_atom": 0.28, "unenhanced_sommerfeld_coefficient_mJ_per_K2_per_mol_of_atoms": 0.66, "density_g_per_cm3": 16.24, "volume_Å3_per_atom": 16.59, "magnetic_order": "ferromagnetic", "kind_of_order_is_decided_in_this_method": true, "net_moment_μB_per_formula_unit": 4.57, "formation_energy_with_spin_orbit_eV_per_atom": -0.049, "band_gap_with_spin_orbit_eV": 0.0, "states_at_fermi_level_with_spin_orbit_per_eV_per_atom": 0.31, "dimensions_of_bonding": 3, "is_polar": false, "nearest_neighbours_Å": {"Au–Au": 2.83, "Cu–Au": 2.83, "Cr–Au": 2.88}, "neighbours": {"Cr": "12 Au at 2.88 Å [cuboctahedron]", "Cu": "12 Au (8 at 2.83 and 4 at 2.88 Å) [cuboctahedron]", "Au1": "8 Au at 2.88 Å and 4 Cr at 2.88 Å [cuboctahedron]", "Au2": "8 Au at 2.83 Å and 4 Cu at 2.88 Å [cuboctahedron]", "Au3": "2 Cu at 2.83 Å, 8 Au (2 at 2.83 and 6 at 2.88 Å) and 2 Cr at 2.88 Å [cuboctahedron]"}, "shortest_distances_of_other_pairs_Å": {"Cr–Cu": 3.99}, "lowest_mixture_of_other_formulas": [{"formula": "CrAu4", "space_group": "I4/m", "share_of_atoms": 0.625, "formation_energy_eV_per_atom": -0.08, "structure_is_from": "the Materials Project"}, {"formula": "CuAu2", "space_group": "I4/mmm", "share_of_atoms": 0.375, "formation_energy_eV_per_atom": -0.046, "structure_is_from": "Alexandria"}], "energy_above_that_mixture_meV_per_atom": 29}, "structure": {"cell": {"a": 4.078, "c": 7.98}, "sites": [["Cr", "1a", 0, 0, 0], ["Cu", "1b", 0, 0, 0.5], ["Au", "1c", 0.5, 0.5, 0], ["Au", "1d", 0.5, 0.5, 0.5], ["Au", "4i", 0, 0.5, 0.2545]], "relaxed_in": "r²SCAN", "before_relaxation": {"source": "a calculated one from the Alexandria database", "space_group": "P4/mmm", "cell": {"a": 4.109, "c": 8.112}, "sites": [["Cr", "1a", 0, 0, 0], ["Cu", "1b", 0, 0, 0.5], ["Au", "1c", 0.5, 0.5, 0], ["Au", "1d", 0.5, 0.5, 0.5], ["Au", "4i", 0, 0.5, 0.253]]}}, "notes_on_the_results": {"notes": ["Its electrons could fill whole bands, but these overlap the next by at least 1.84 eV."]}, "run_times": {"relaxation_and_ground_state": ["The learned potential PET-OMat, first guess at the structure, which DFT may not use (8 atoms): 12 s on 4 vCPUs (AMD EPYC).", "Our DFT code, r²SCAN single point, 6 runs (8 atoms, spin-polarised): from 10 s (64 k-points) to 32 s (648 k-points) on 4 vCPUs (AMD EPYC), summing to 1.9 min.", "Our DFT code, r²SCAN single point, 8 runs (spin-polarised): from 11 s (16 atoms, 200 k-points, light settings) to 61 s (32 atoms, 162 k-points) on 16 vCPUs (AMD EPYC), summing to 3.1 min.", "Our DFT code, r²SCAN relaxation, 3 runs (spin-polarised, 5 steps): from 11 s (8 atoms, 294 k-points) to 95 s (32 atoms, 162 k-points) on 16 vCPUs (AMD EPYC), summing to 2.4 min.", "Our DFT code, r²SCAN single point with band energies (8 atoms, 648 k-points, bands at 160 k-points, spin-polarised): 17 s on 16 vCPUs (AMD EPYC).", "Our DFT code, r²SCAN single point with density of states (8 atoms, 128 k-points, 1,024-point k-mesh for the density of states, spin-polarised): 34 s on 4 vCPUs (AMD EPYC).", "Our DFT code, r²SCAN+SOC single point with density of states (8 atoms, 128 k-points, 1,024-point k-mesh for the density of states): 25 s on 16 vCPUs (AMD EPYC).", "Together these used 1.8 vCPU-hours."]}}